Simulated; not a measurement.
{"formula": "Cs2ZnGe3S8", "space_group": "P2_1/c", "property": "the gap and the moments in a hybrid functional", "method": {"name": "a hybrid functional, starting from the crystal as relaxed in r²SCAN+rVV10", "program": "dft", "settings": {"hybrid": "PBE0"}, "run_in": "PBE0", "as_run": ["The DFT code calculated the crystal as relaxed in r²SCAN+rVV10, with no atom moved, in PBE0, which has 25% exact exchange at every range, with the rest of exchange and correlation from PBE."], "in_general": "Bands and any moments are made self-consistent in the hybrid from the ground state's magnetic order, with atoms held and without spin–orbit coupling. The less a crystal screens, the more exact exchange it needs. In our tests against 125 nonmagnetic solids' measured gaps, HSE06 was mostly nearer where PBE0 gave under 5 eV, which averaged 0.5 too wide. PBE0 was nearer above. Beyond 6.5 eV both fell short. The DFT code gives the levels and the moments, and our own scripts find the band edges among them."}, "notes": ["The DFT code calculated the crystal as relaxed in r²SCAN+rVV10, with no atom moved, in PBE0, which has 25% exact exchange at every range, with the rest of exchange and correlation from PBE."], "structure": {"cell": {"a": 7.254, "b": 16.974, "c": 15.147, "beta": 125.58}, "sites": [["Cs", "4e", 0.1738, 0.0588, 0.3909], ["Cs", "4e", 0.2118, 0.6523, 0.4404], ["Zn", "4e", 0.1977, 0.1462, 0.7375], ["Ge", "4e", 0.3107, 0.6467, 0.7697], ["Ge", "4e", 0.4689, 0.0217, 0.1966], ["Ge", "4e", 0.4718, 0.6843, 0.207], ["S", "4e", 0.1984, 0.6453, 0.8757], ["S", "4e", 0.1578, 0.5433, 0.6508], ["S", "4e", 0.157, 0.7501, 0.1521], ["S", "4e", 0.3261, 0.0333, 0.8474], ["S", "4e", 0.317, 0.2358, 0.3357], ["S", "4e", 0.3515, 0.1417, 0.12], ["S", "4e", 0.3463, 0.5638, 0.1297], ["S", "4e", 0.32, 0.1483, 0.6264]], "relaxed_in": "r²SCAN+rVV10", "starting_structure": "a calculated one from the Open Quantum Materials Database"}, "values": {"band_gap_by_PBE0_in_eV": 3.92}, "notes_on_the_results": {"notes": ["Band gap (PBE0): 3.92 eV, indirect, from a point near k = (0.5, 0, −0.72) to Γ. The least direct gap is 4.00 eV, at Γ. r²SCAN+rVV10's own gap is 2.41 eV, and its least direct gap is 2.47 eV. Here k is in the reciprocal axes of the conventional cell."]}, "run_times": {"this_calculation": ["PBE0 single point with band energies (56 atoms, 4 k-points, bands at 7 k-points): 2.4 min on 32 vCPUs (AMD EPYC)."]}}